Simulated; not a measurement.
{"molecule": "SiH(NMe2)3", "what": "The cross section and rate for the ionisation of tris(dimethylamino)silane (3DMAS) by electrons, with its polarisability, in the gas", "formula": "C6H19N3Si", "ligands": {"NMe2": "dimethylamido"}, "about": "Each species is calculated as one molecule in vacuum, in its lowest form found. Molecules are chosen to fill series, and some have never been made.", "series": ["The ions of Si(NMe2)3X, in the gas", "The ions of SiHX3, in the gas", "The ions of SiH₄₋ₙ(NMe2)ₙ, in the gas", "The ions of SiH(NMe2)ₙ, in the gas"], "method": {"structure": "The lowest form found of the neutral, a singlet, from starts that the learned potential OrbMol-v2 proposed. It was relaxed in ωB97X-D3(BJ), in PySCF.", "cross_section": "The binary-encounter-Bethe (BEB) model of Kim and Rudd (Phys. Rev. A 50, 3954), a formula with no fitted constant, on the binding and kinetic energies of Hartree–Fock orbitals from PySCF 2.15.1. Those are in def2-TZVP. The level with the largest share (100%) of the orbital that ωB97X-D3(BJ)'s ion lacks is moved to ωB97M-V's vertical ionisation energy, as is any that lies above that, and the others keep Hartree–Fock's energies, which are often too deep. The rates depend strongly on those levels, so they're rougher than the peak. It's the total over all the ions that a collision gives, but leaves out excitation followed by autoionisation. Orbitals of like energies are listed together. Atoms beyond Ne have that basis uncontracted, and SBKJC core potentials, after Huo and Kim (Chem. Phys. Lett. 319, 576). Ionisation from those cores is left out.", "on_G₀W₀'s_levels": "The same sum, on ωB97X-D3(BJ)'s orbitals in that basis, with their binding energies from PySCF's G₀W₀ (density-fitted, by analytic continuation), and with no level moved. Each estimates a band of the photoelectron spectrum, without spin–orbit coupling, though beyond about 20 eV a real band often breaks up into satellites. Levels that DFT puts deeper than 40 eV only keep DFT's energies, and are marked so. A level's make-up is Löwdin's, in the free atoms' orbitals.", "dipole_and_polarisability": "ωB97M-V without its VV10 term, in PySCF, with all electrons in x2c-TZVPPall and diffuse functions. The polarisability is the electronic part alone, from the dipole in small static fields."}, "checks_against_measurements": ["On 13 measured peak cross sections of main-group molecules (etchants, CO2 and halides of Si, Ga, Ge and Sn), BEB on Hartree–Fock's levels is off by a mean of 1.54 Å² (20.6%), and it misses the limits that were set beforehand (20% in values, 50% in their differences, and 85% of those with the right sign). Its mean signed error is -9.8%, and its largest is 3.71 Å². Its differences between related molecules are 38% off, and 10 of the 11 that are clearly not zero have the right sign. On those 13, BEB on G₀W₀'s levels is off by 22.7%, and misses the limits too. On 7 more (alcohols, oxides of nitrogen and C2H2), which are too few to judge, the two are off by 12.5% and 20.6%, or 16.1% and 19.5% with a rough value for SiMe4.", "The rates, and the cross sections away from the peak, aren't checked.", "On 240 measured photoelectron bands up to 20 eV, of 50 small closed-shell molecules with no metal (matched in order), G₀W₀ is off by a mean of 0.24 eV (1.6%) and at most 1.0 eV, which passes the limit of 3% that was set beforehand. On 58 measured first bands of closed shells, many with heavy atoms, G₀W₀ is off by a mean of 0.15 eV (1.3%) and at most 0.5 eV, which passes the limit of 3% that was set beforehand. Radicals' aren't checked.", "On 16 measured polarisabilities (of hydrides, halides, three metallocenes and OsO4), ωB97M-V is off by a mean of 0.31 Å³ (3.6%), which passes the limit of 6% that was set beforehand, as do its trends. It had no case like this one, so this counts as unchecked."], "vertical_ionisation_energy_eV": {"ωB97M-V": 7.79, "PBE0-D3(BJ)": 7.39, "r²SCAN-D4": 7.12, "B2GP-PLYP-D3(BJ)": 7.6}, "Hartree–Fock_orbitals_[binding_eV,kinetic_eV,electrons]": [[9.0, 43.7, 2, "moved to the ionisation energy"], [9.4, 40.5, 2], [10.1, 39.5, 2], [12.8, 25.2, 2], [13.1, 37.1, 4], [13.7, 33.4, 6], [14.5, 27.5, 6], [14.8, 26.7, 2], [15.8, 35.2, 2], [16.1, 32.2, 4], [16.6, 27.9, 4], [17.0, 26.2, 2], [17.4, 28.7, 4], [19.0, 29.5, 2], [22.6, 38.9, 4], [23.7, 33.0, 2], [25.7, 36.8, 6], [32.1, 47.3, 4], [32.8, 44.1, 2], [305.9, 436.0, 12], [422.4, 601.8, 6]], "BEB_cross_section_Å²": {"8 eV": 0.0383, "10 eV": 0.508, "12 eV": 1.37, "15 eV": 3.25, "20 eV": 8.68, "30 eV": 17.2, "50 eV": 24.5, "70 eV": 26.2, "100 eV": 25.6, "200 eV": 20.4, "500 eV": 12.0, "1000 eV": 7.24}, "its_peak": {"eV": 76, "Å²": 26.3}, "BEB_rate_coefficient_for_Maxwellian_electrons_m³_per_s": {"kT = 2 eV": {"value": 7.8e-16, "with_the_methods'_highest_and_lowest_ionisation_energies": [7.8e-16, 1e-15]}, "kT = 3 eV": {"value": 5.3e-15, "with_the_methods'_highest_and_lowest_ionisation_energies": [5.3e-15, 6.2e-15]}, "kT = 5 eV": {"value": 3.3e-14, "with_the_methods'_highest_and_lowest_ionisation_energies": [3.3e-14, 3.5e-14]}, "kT = 10 eV": {"value": 1.7e-13, "with_the_methods'_highest_and_lowest_ionisation_energies": [1.7e-13, 1.8e-13]}}, "on_G₀W₀'s_levels": {"G₀W₀_levels_[binding_eV,kinetic_eV,electrons,make-up]": [[8.0, 44.8, 2, "75% N 2p"], [8.5, 41.5, 2, "70% N 2p, 23% H 1s"], [9.1, 40.2, 2, "65% N 2p, 20% H 1s"], [11.9, 25.9, 2, "44% H 1s, 23% Si 3p"], [12.2, 38.1, 4, "35% N 2p, 31% C 2p"], [12.9, 33.7, 6, "53% C 2p, 34% H 1s"], [13.8, 27.9, 8, "55% C 2p, 37% H 1s"], [14.7, 36.2, 2, "49% C 2p, 29% N 2p"], [15.0, 32.2, 4, "50% C 2p, 24% N 2p"], [15.4, 28.6, 4, "50% C 2p, 24% H 1s"], [15.7, 27.0, 2, "44% C 2p, 23% H 1s"], [16.0, 29.0, 4, "42% C 2p, 29% N 2p"], [17.4, 30.6, 2, "31% C 2p, 26% N 2p"], [20.1, 40.1, 4, "32% H 1s, 24% C 2s"], [21.1, 32.7, 2, "24% C 2s, 24% H 1s"], [22.8, 37.9, 6, "47% C 2s, 31% H 1s"], [27.3, 48.0, 4, "44% N 2s, 25% C 2s"], [27.9, 44.4, 2, "45% N 2s, 22% C 2s"], [279.9, 435.5, 12, "99% C 1s", "DFT's"], [391.4, 601.3, 6, "100% N 1s", "DFT's"]], "BEB_cross_section_Å²": {"10 eV": 0.737, "12 eV": 1.71, "15 eV": 4.41, "20 eV": 11.0, "30 eV": 20.5, "50 eV": 28.2, "70 eV": 29.7, "100 eV": 28.7, "200 eV": 22.6, "500 eV": 13.1, "1000 eV": 7.93}, "its_peak": {"eV": 72, "Å²": 29.7}, "BEB_rate_coefficient_for_Maxwellian_electrons_m³_per_s": {"kT = 2 eV": 1e-15, "kT = 3 eV": 6.9e-15, "kT = 5 eV": 4.1e-14, "kT = 10 eV": 2.1e-13}, "agreement": "Its first level, at 8.05 eV, is 3% above ωB97M-V's vertical ionisation energy. Its peak is 13% above that on Hartree–Fock's levels, and its rate at kT = 3 eV is 29% above theirs."}, "in_ωB97M-V": {"dipole_moment_D": 0.69, "mean_polarisability_Å³": 19.0}, "atoms_in_ωB97X-D3(BJ)_Å": "Si 0.000 0.000 0.000; H -1.025 0.831 -0.692; C -0.074 -2.634 0.847; N -0.739 -1.546 0.160; C -1.802 -1.982 -0.720; H -0.783 -3.196 1.485; H 0.724 -2.244 1.497; H 0.382 -3.356 0.142; H -1.440 -2.670 -1.510; H -2.590 -2.515 -0.154; H -2.271 -1.117 -1.213; C 1.438 1.521 1.830; N 0.466 0.474 1.584; C -0.318 0.145 2.758; H 0.956 2.444 2.209; H 2.182 1.204 2.586; H 1.973 1.772 0.904; H -1.073 -0.615 2.514; H -0.844 1.034 3.159; H 0.324 -0.252 3.568; C 1.335 0.522 -2.378; N 1.405 0.150 -0.981; C 2.656 -0.478 -0.610; H 2.130 1.248 -2.635; H 1.454 -0.350 -3.051; H 0.367 0.993 -2.601; H 2.844 -1.405 -1.187; H 3.512 0.201 -0.786; H 2.651 -0.739 0.459", "run_times": ["ωB97X-D3(BJ) relaxations of a neutral species, with its vibrations, and its single points in four functionals and with spin–orbit coupling, and its ions at that structure, its Hartree–Fock orbitals and its dipole in small fields, in PySCF (29 atoms): 1,223 s on 16 vCPUs (AMD EPYC).", "ωB97X-D3(BJ) single points of a neutral and its cation, with the neutral's Hartree–Fock orbitals and G0W0 levels, in PySCF (29 atoms): 280 s on 16 vCPUs (AMD EPYC)."]}